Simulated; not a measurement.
{"formula": "Sr7GeN6", "space_group": "Pbcn", "property": "point defect", "of": {"defect": "Ge vacancy"}, "method": {"name": "r²SCAN supercell at one k-point, searched from several starting structures in PBEsol, corrected for its size, and set against HSE06's band edges", "program": "VASP 6.6.1, with our DFT code for the band edges and the permittivity, and pydefect 0.10.1 for the correction"}, "notes": ["Charges from +4 to −4 were calculated, in a supercell of 112 atoms whose images lie 13.1 Å apart. There, at one mean-value k-point, away from Γ, VASP relaxed 65 defect structures with PBEsol, and then, with r²SCAN, the best at each charge that the defect held. A relaxation stops, often at its first step in the second functional, once it is predicted to gain under 4 meV more in the first or 8 meV in the second, and that gain is counted. One that runs out of steps may have up to 50 meV left. The size correction (after Kumagai and Oba) uses a static permittivity of 17 to 20 by axis.", "Aligned by the mean electrostatic potential, HSE06's valence-band top lies 0.53 eV below r²SCAN's, and its conduction-band bottom 0.03 eV below r²SCAN's, whose gap is 1.65 eV with the supercell's settings. Unless it is said below, a deep level stays put while those edges move, so its depth changes by that edge's shift.", "At a charge of −2 or above, the vacancy's holes can bond the anions around it in many ways. So further starting structures brought those anions together, or moved one towards the empty site. The most promising new structures, if any, were also relaxed in r²SCAN, and count where it finds them clearly lower. A still lower one isn't ruled out.", "The remaining notes are on the crystal's structure and ground state.", "The gap in r²SCAN is typically 20 to 30% too narrow, by our tests."], "caution": "Some of these results are doubtful; see the notes after them.", "values": {"host_band_gap_eV": 2.15, "stable_charges": null, "transition_levels": [{"charges": "+4/+3", "above_valence_band_eV": 0.52, "below_conduction_band_eV": 1.63}, {"charges": "+3/+1", "above_valence_band_eV": 1.21, "below_conduction_band_eV": 0.94}, {"charges": "+1/0", "above_valence_band_eV": null, "below_conduction_band_eV": null}, {"charges": "0/-1", "above_valence_band_eV": null, "below_conduction_band_eV": null}, {"charges": "-1/-4", "above_valence_band_eV": 1.75, "below_conduction_band_eV": 0.4}], "formation_energy_with_fermi_level_at_valence_band_top_eV": {"+4": -0.33, "+3": 0.19, "+2": 1.63, "+1": 2.62, "0": null, "-1": 5.92, "-2": 8.13, "-3": 9.55, "-4": 11.18}, "formation_energy_with_fermi_level_in_mid_gap_eV": 3.42, "growth_for_these_energies": {"chemical_potentials_from_elements_at_0_K_eV": {"Ge": -1.08}, "in_equilibrium_with": ["solid Sr₂N from the Materials Project", "solid Sr₃GeN₃ from OQMD"]}, "unpaired_electrons": {"+4": 0, "+3": 1, "+1": 1, "0": 0, "-1": 1, "-4": 0}, "capture_of_a_carrier": {"charge_before": 2, "captures": "electron", "zero_phonon_line_eV": 1.17, "relaxation_energy_eV": 1.05, "mean_phonon_energy_meV": null, "huang_rhys_factor": null, "classical_barrier_to_nonradiative_capture_eV": null, "emission_peak_if_radiative_eV": null, "emission_width_at_300_K_eV": null}}, "structure": {"cell": {"a": 11.555, "b": 6.565, "c": 13.832}, "sites": [["Sr", "4c", 0, 0.0624, 0.25], ["Sr", "8d", 0.0383, 0.2367, 0.5211], ["Sr", "8d", 0.205, 0.3914, 0.1228], ["Sr", "8d", 0.2253, 0.3555, 0.8741], ["Ge", "4c", 0, 0.5725, 0.25], ["N", "8d", 0.0448, 0.4043, 0.3559], ["N", "8d", 0.1264, 0.2572, 0.7091], ["N", "8d", 0.1661, 0.0945, 0.9975]], "relaxed_in": "r²SCAN", "starting_structure": "a measured one from the Crystallography Open Database"}, "ground_state": {"method": "r²SCAN", "program": "our DFT code", "energy_above_hull_meV_per_atom": 0, "magnetic_order": "none"}, "notes_on_the_results": {"notes": ["The level (+3/+1) takes more than one electron at once (negative U), and there the charge +2 lies 0.23 eV higher. The level (−1/−4) takes more than one electron at once (negative U), and there the charge −2 lies 0.46 eV higher and −3 lies 0.12 eV higher.", "At a charge of −4, one Sr atom nearby moves 1.0 Å towards the site, and then has 4 N at 2.51 to 2.81 Å, while one other Sr atom moves 1.0 Å towards the site. At a charge of −1, with one unpaired electron and 76% of the atoms' spin on two N, one N atom nearby moves 2.9 Å, into the empty site, and then has 1 N at 1.27 Å. At a charge of +1, with one unpaired electron and 42% of the atoms' spin on three Sr, one N atom nearby moves 2.3 Å, into the empty site, and then has 2 N at 1.33 Å. At a charge of +3, with one unpaired electron and 43% of the atoms' spin on three Sr, one N atom nearby moves 2.6 Å, into the empty site, and then has 2 N at 1.37 Å, while one other N atom moves 1.7 Å towards the site, and 4 atoms have between them formed 3 N–N bonds of 1.35 to 1.38 Å. At a charge of +4, one N atom nearby moves 2.4 Å, into the empty site, and then has 3 N at 1.37 Å.", "By these energies the crystal can't form from N₂ at 1000 K and 1 bar (−1.03 eV for N), so the growth that needs the least of that gas is taken, whether or not it is the best.", "At a charge of +2 the defect can capture an electron from the conduction-band bottom, which frees 1.17 eV. The atoms then rearrange, by 12.5 amu^½ Å in mass-weighted distance, and give 1.05 eV to phonons, so the emission peaks at 0.12 eV. Of that relaxation, 0.19 eV is the correction for the cell's size, mostly for the ions' polarisation beyond it. The motion and its forces are only those within the cell. An atom moves by 1.5 Å or more, so that distance is too long if a like site lies nearer. By the forces that set off that motion, the phonons' mean energy is 15 meV, and so the Huang–Rhys factor is 71. That makes the band 0.29 eV wide at half its height in the cold, and 0.56 eV at 300 K. The two states' parabolas cross 0.00 eV up, which is the classical barrier to capture without light. Any error in HSE06's gap passes into these energies. This capture is at the level (+2/+1), 0.99 eV above the valence-band top and 1.17 eV below the conduction-band bottom. That isn't among the levels above, since the state at a charge of +2 misses being stable by 0.23 eV where it comes nearest. In that state, with two unpaired electrons and 44% of the atoms' spin on five Sr, one N atom nearby moves 2.0 Å, into the empty site, and then has 2 N at 1.36 Å, while one other N atom moves 2.0 Å towards the site, and 4 atoms have between them formed 3 N–N bonds of 1.36 Å. One pair of parabolas doesn't describe so long a move, so the phonons' energy, the Huang–Rhys factor and the barrier can't be trusted. By these energies so much of what the capture frees goes to phonons that it would hardly give light, so its peak and width are only for information. In our tests in GaN, this method's emission peaks were 0.15 to 0.9 eV too low.", "The closed shell at a charge of 0 came out unstable beside a stable open one, from whose structure it wasn't started. So a lower form or spin of it may have been missed, and its energy and levels aren't settled.", "These numbers aren't settled, and are only for information. The charges that came out stable are +4, +3, +1, −1 and −4. With the Fermi level at the valence-band top, the formation energy came out at 4.57 eV at a charge of 0. Counted from the valence-band top, the runs put the level (+1/−1) at 1.66 eV.", "With the Fermi level less than 0.08 eV above the valence-band top its energy is below zero, so it would form until it had pushed the Fermi level back.", "The size correction reaches 1.6 eV, so the energy at a charge of −4 is less sure. The level (+4/+3) lies inside r²SCAN's own valence band, and would leave the gap if it moved with that edge to HSE06's. Its structure at a charge of 0 isn't described here, and may differ by bonds that are broken or made. Each charge's spin was chosen at a k-point that splits degenerate levels, and in PBEsol unless another came close there, so a higher one may be the true one. At a charge of +4 it has in effect become N on Ge's site beside a vacancy of N. No barrier to that change was calculated, so a plain vacancy may persist, with other levels. Only the nearest neighbours are listed, so longer bonds may be left out."], "on_the_method": {"known_error": "This sort of defect wasn't checked systematically, but donors' levels deeper than 0.1 eV were 0.4 eV from measured ones on average, and anion vacancies' 0.6 eV; formation energies were 0.5 eV off for Schottky and Frenkel pairs, nearly all in halides, and a like calculation of neutral oxygen vacancies was 0.8 eV off."}}, "run_times": {"this_property": ["Our DFT code, r²SCAN single point (56 atoms, 8 k-points): 30 s on 4 vCPUs (AMD EPYC).", "Our DFT code, HSE06 single point with band energies (56 atoms, 6 k-points, bands at 1 k-point): 3.9 min on 32 vCPUs (AMD EPYC).", "Our DFT code, r²SCAN single point with band energies (56 atoms, 45 k-points, bands at 4 k-points): 21 s on 16 vCPUs (AMD EPYC).", "Our DFT code, r²SCAN DFPT Γ-point phonons, permittivity and Born charges with their ground state (56 atoms, 16 k-points, further k-points of its own for the field's response): 6.5 min on 16 vCPUs (AMD EPYC).", "pydefect, finite-size charge corrections, 75 runs: 2 to 3 s each on 4 vCPUs, summing to 3.2 min.", "Its runs, timed or not, include those on the perfect crystal, and any on an element, but not those behind its hull of competing phases."]}}